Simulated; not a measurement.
{"formula": "Cu2SiS3", "space_group": "Cc", "property": "Raman spectrum", "method": {"name": "harmonic modes at Γ, from force constants, Born charges and Raman tensors by perturbation theory in r²SCAN, with Placzek's formula for a powder's areas at 532 nm and 300 K, off resonance", "program": "The DFT code, with our own scripts for the modes, their symmetries and their areas", "known_error": "In our tests on 40 insulators, half of 110 measured Raman lines were met within 1.4%, and nine in ten within 7%; the line of largest area was the one that is measured strongest in 8 of 10 crystals (whose spectra we took from memory), and no efficiency was set against a measured one."}, "notes": ["Strongest means of largest area. Widths aren't calculated, and a narrow line may stand taller.", "Only a few kinds of bond are examined in naming a mode's motion, so it may also stretch others.", "Copper's filled 3d levels lie too high in r²SCAN, which often makes the gap far too narrow, so the electrons' response may be several times too large.", "Stability away from Γ wasn't calculated.", "The remaining notes are on the crystal's structure and ground state.", "A crystal with this formula and space group has been made, but this one began from another, predicted structure, and needn't have the same arrangement of atoms.", "r²SCAN puts Cu's and Ag's filled d levels too high, so such a compound's gap is typically 0.6 to 1.1 eV too narrow, and can close."], "caution": "Some of these results are doubtful; see the notes after them.", "values": {"lines_allowed_by_symmetry": 33, "strongest_line_cm-1": 351, "strongest_line_percent_of_area": 23, "strongest_line_efficiency_1e-9_per_cm_per_sr": 2900, "total_efficiency_1e-9_per_cm_per_sr": 13000, "lines": [{"frequency_cm-1": 70, "symmetry": "A″", "area_percent_of_strongest": 1, "kinetic_energy_and_motion": "Cu 81%, S 17%"}, {"frequency_cm-1": 72, "symmetry": "A′", "area_percent_of_strongest": 3, "kinetic_energy_and_motion": "Cu 78%, S 20%"}, {"frequency_cm-1": 73, "symmetry": "A′", "area_percent_of_strongest": "<1", "kinetic_energy_and_motion": "Cu 81%, S 18%"}, {"frequency_cm-1": 83, "symmetry": "A″", "area_percent_of_strongest": 5, "kinetic_energy_and_motion": "Cu 81%, S 18%"}, {"frequency_cm-1": 91, "symmetry": "A″", "area_percent_of_strongest": 4, "kinetic_energy_and_motion": "Cu 89%"}, {"frequency_cm-1": 96, "symmetry": "A′", "area_percent_of_strongest": 4, "kinetic_energy_and_motion": "Cu 86%"}, {"frequency_cm-1": 112, "symmetry": "A′", "area_percent_of_strongest": 8, "kinetic_energy_and_motion": "Cu 78%"}, {"frequency_cm-1": 116, "symmetry": "A″", "area_percent_of_strongest": 1, "kinetic_energy_and_motion": "Cu 83%"}, {"frequency_cm-1": 123, "symmetry": "A″", "area_percent_of_strongest": 6, "kinetic_energy_and_motion": "Cu 79%"}, {"frequency_cm-1": 151, "symmetry": "A′", "area_percent_of_strongest": 3, "kinetic_energy_and_motion": "Cu 40%, S 30%, Si 30%"}, {"frequency_cm-1": 165, "symmetry": "A′", "area_percent_of_strongest": 11, "kinetic_energy_and_motion": "Cu 58%, S 30%"}, {"frequency_cm-1": 174, "symmetry": "A″", "area_percent_of_strongest": 4, "kinetic_energy_and_motion": "Cu 53%, S 31%, Si 17%"}, {"frequency_cm-1": 191, "symmetry": "A″", "area_percent_of_strongest": "<1", "kinetic_energy_and_motion": "S 45%, Cu 32%, Si 24%"}, {"frequency_cm-1": 208, "symmetry": "A′", "area_percent_of_strongest": 1, "kinetic_energy_and_motion": "S 48%, Si 30%, Cu 22%"}, {"frequency_cm-1": 241, "symmetry": "A″", "area_percent_of_strongest": 5, "kinetic_energy_and_motion": "S 71%, Si 17%"}, {"frequency_cm-1": 260, "symmetry": "A″", "area_percent_of_strongest": 37, "kinetic_energy_and_motion": "S 80%"}, {"frequency_cm-1": 261, "symmetry": "A′", "area_percent_of_strongest": 27, "kinetic_energy_and_motion": "S 85%"}, {"frequency_cm-1": 275, "symmetry": "A′", "area_percent_of_strongest": 52, "kinetic_energy_and_motion": "S 81%, Cu 17%"}, {"frequency_cm-1": 277, "symmetry": "A′", "area_percent_of_strongest": 32, "kinetic_energy_and_motion": "S 84%"}, {"frequency_cm-1": 286, "symmetry": "A″", "area_percent_of_strongest": 21, "kinetic_energy_and_motion": "S 92%"}, {"frequency_cm-1": 291, "symmetry": "A′", "area_percent_of_strongest": 11, "kinetic_energy_and_motion": "S 90%"}, {"frequency_cm-1": 302, "symmetry": "A″", "area_percent_of_strongest": "<1", "kinetic_energy_and_motion": "S 82%"}, {"frequency_cm-1": 308, "symmetry": "A″", "area_percent_of_strongest": 14, "kinetic_energy_and_motion": "S 87%"}, {"frequency_cm-1": 312, "symmetry": "A′", "area_percent_of_strongest": 5, "kinetic_energy_and_motion": "S 82%"}, {"frequency_cm-1": 332, "symmetry": "A″", "area_percent_of_strongest": 1, "kinetic_energy_and_motion": "S 94%"}, {"frequency_cm-1": 351, "symmetry": "A′", "area_percent_of_strongest": 100, "kinetic_energy_and_motion": "S 89%"}, {"frequency_cm-1": 358, "symmetry": "A″", "area_percent_of_strongest": 2, "kinetic_energy_and_motion": "S 88%; stretches Si–S"}, {"frequency_cm-1": 382, "symmetry": "A′", "area_percent_of_strongest": 3, "kinetic_energy_and_motion": "S 59%, Si 41%; stretches Si–S"}, {"frequency_cm-1": 427, "symmetry": "A″", "area_percent_of_strongest": 1, "kinetic_energy_and_motion": "Si 62%, S 38%; stretches Si–S"}, {"frequency_cm-1": 475, "symmetry": "A″", "area_percent_of_strongest": 4, "kinetic_energy_and_motion": "S 50%, Si 50%; stretches Si–S"}, {"frequency_cm-1": 501, "symmetry": "A′", "area_percent_of_strongest": 73, "kinetic_energy_and_motion": "Si 55%, S 45%; stretches Si–S"}, {"frequency_cm-1": 552, "symmetry": "A′", "area_percent_of_strongest": 2, "kinetic_energy_and_motion": "Si 63%, S 37%; stretches Si–S"}, {"frequency_cm-1": 553, "symmetry": "A″", "area_percent_of_strongest": 1, "kinetic_energy_and_motion": "Si 62%, S 38%; stretches Si–S"}], "optical_modes_by_where_symmetry_allows_them": {"Raman and infrared": "16A′ + 17A″"}, "mean_electronic_permittivity": 7.89}, "structure": {"cell": {"a": 6.308, "b": 11.103, "c": 6.289, "beta": 71.7}, "sites": [["Cu", "4a", -0.0003, 0.0874, -0.0027], ["Cu", "4a", 0, 0.2549, 0.5], ["Si", "4a", 0.0215, 0.4152, 0.9771], ["S", "4a", 0.3716, 0.4158, 0.8803], ["S", "4a", 0.3868, 0.0757, 0.8526], ["S", "4a", 0.3821, 0.2387, 0.3797]], "relaxed_in": "r²SCAN", "starting_structure": "a calculated one from the Open Quantum Materials Database"}, "ground_state": {"method": "r²SCAN", "program": "dft", "energy_above_hull_meV_per_atom": 6, "magnetic_order": "none"}, "notes_on_the_results": {"notes": ["The line at 501 cm⁻¹ is 73% as strong as the strongest, so the calculation's error could make them change places.", "In the vibration at 351 cm⁻¹, with the largest move of an atom taken as 0.1 Å, the first-order changes of length include +0.03 to +0.10 Å for Si–S (2.10 to 2.25 Å long, and changing most at 2.25) and −0.09 to 0.00 Å for Cu–S (2.27 to 2.33 Å long, and changing most at 2.33).", "For the three strongest lines, the sites with at least 15% of the kinetic energy are: S2 (53%) and S1 (27%) in the A′ line at 351 cm⁻¹; Si (55%) and S3 (27%) in the A′ line at 501 cm⁻¹; S3 (70%) and Cu2 (17%) in the A′ line at 275 cm⁻¹. An element's sites are numbered in the structure's order.", "With a least direct gap of only 1.61 eV in r²SCAN, the Raman strengths are rough, and in our test a gap of 1.2 eV gave ZnO the wrong strongest line. They grow fast as a gap narrows, so any error in the gap shows in them, and a laser of 2.33 eV that is near the real gap, or above it, gives other strengths, by resonance.", "Polar modes are given at their transverse frequencies, with only the Raman area that is scattered within about 15 cm⁻¹ of those. Their longitudinal and oblique waves scatter at other frequencies, up to 581 cm⁻¹, and are left out of the lines, the total and the shares.", "The remaining notes are on the crystal's structure and ground state.", "The crystal's relaxation moved far from the starting structure."]}, "run_times": {"this_property": ["r²SCAN DFPT Γ-point phonons, permittivity and Born charges with their ground state (12 atoms, 80 k-points, further k-points of its own for the field's response): 1.8 min on 16 vCPUs (Intel Xeon).", "r²SCAN DFPT Raman tensors and χ⁽²⁾ with their ground state (12 atoms, 4×4×4 k-mesh, 6×6×6 k-mesh for the density and further k-points of its own for the field's response): 14 min on 16 vCPUs (Intel Xeon).", "Together these used 4.1 vCPU-hours."]}}